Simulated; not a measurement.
{"formula": "Y3Co2Sn7", "space_group": "Cmmm", "property": "Mössbauer parameters", "of": {"nucleus": "119Sn"}, "method": {"name": "r²SCAN", "program": "dft", "known_error": "In our tests its isomer shifts missed 27 measured ones by 0.12 mm/s on average, and its splittings were typically a quarter off, and too large for tin(II)."}, "notes": ["The parameters are for atoms at rest. Velocities are for the γ ray of 23.87 keV. The splitting has the sign of eQVzz, for the excited level's tabulated quadrupole moment Q of −132 mb (Stone, IAEA, INDC(NDS)-0833, 2021). A site's number counts its element's sites in the structure's order.", "The isomer shift is against CaSnO₃ or SnO₂, from the density at the nucleus by a straight line that is fitted to the measured shifts of 27 sites. How well it ranks similar crystals hasn't been tested.", "Spin–orbit coupling is left out, which can move the gradients at and beside Sn. In our tests it moved some heavy elements' by next to nothing, and Bi's in Bi₂Se₃ by over half.", "The remaining notes are on the crystal's structure and ground state.", "r²SCAN puts the magnetic metals Cr, Fe and Co too low in energy beside many of their compounds, so one that has been made can seem unstable, most of all where that element is among its competing phases."], "structure": {"cell": {"a": 4.545, "b": 27.072, "c": 4.476}, "sites": [["Y", "2a", 0, 0, 0], ["Y", "4j", 0, 0.3153, 0.5], ["Co", "4i", 0, 0.1282, 0], ["Sn", "2c", 0.5, 0, 0.5], ["Sn", "4i", 0, 0.2178, 0], ["Sn", "4i", 0, 0.4085, 0], ["Sn", "4j", 0, 0.09, 0.5]], "relaxed_in": "r²SCAN", "starting_structure": "a calculated one from the Alexandria database"}, "values": {"sites": {"Sn1": {"isomer_shift_mm_per_s": 2.29, "quadrupole_splitting_mm_per_s": -1.19, "Vzz_1e21_V_per_m2": 14.3, "asymmetry": 0.09, "Vzz_axis": "along b"}, "Sn2": {"isomer_shift_mm_per_s": 1.83, "quadrupole_splitting_mm_per_s": -0.99, "Vzz_1e21_V_per_m2": 11.7, "asymmetry": 0.28, "Vzz_axis": "along a"}, "Sn3": {"isomer_shift_mm_per_s": 1.97, "quadrupole_splitting_mm_per_s": -1.79, "Vzz_1e21_V_per_m2": 20.1, "asymmetry": 0.69, "Vzz_axis": "along c"}, "Sn4": {"isomer_shift_mm_per_s": 2.01, "quadrupole_splitting_mm_per_s": -2.02, "Vzz_1e21_V_per_m2": 23.5, "asymmetry": 0.47, "Vzz_axis": "along a"}}, "mean_isomer_shift_mm_per_s": 1.99}, "ground_state": {"method": "r²SCAN", "program": "dft", "energy_above_hull_meV_per_atom": 66, "magnetic_order": "none"}, "notes_on_the_results": {"notes": ["By Löwdin's projections, Sn1's valence shell holds 1.47 s and 2.64 p electrons, of which the p orbital along the axis of Vzz holds 0.77 electrons, and the two across it 0.94 each on average; Sn3's valence shell holds 1.41 s and 2.77 p electrons, of which the p orbital along the axis of Vzz holds 0.80 electrons, and the two across it 0.98 each on average; Sn4's valence shell holds 1.42 s and 2.75 p electrons, of which the p orbital along the axis of Vzz holds 0.77 electrons, and the two across it 0.99 each on average. These counts move charge from anions to cations, so they compare only between sites with like neighbours, and to about 0.03 electron. In our tests such counts followed large changes of a gradient, but not always those of about 10%. In a few test crystals an s electron was worth about +3.6 mm/s of shift, and a p electron −0.4."]}, "run_times": {"this_property": ["r²SCAN single point with electric field gradients, 2 runs (12 atoms): 14 s (324 k-points) and 24 s (672 k-points) on 16 vCPUs (Intel Xeon).", "r²SCAN single point (12 atoms, 324 k-points): 29 s on 16 vCPUs (Intel Xeon).", "Together these used 18 vCPU-minutes."]}}